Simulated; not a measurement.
{"series": "A free film of antipolar orthorhombic (Pbca) Hf0.5Zr0.5O2 with (100) faces, at its crystal's own lattice, bare", "what_changes": "the thickness", "about": "These values are gathered from the members' own records, and the series may have further members that aren't given here. A pair of members is compared in the methods that have both. The methods disagree on it if two put it in opposite orders, each by more than any stated margin, and it's otherwise too close to tell if one is within that margin. Signs are counted likewise. A percentage is null where the mean size is within the margin. Agreement between methods doesn't show that they're right.", "quantities": [{"quantity": "the mean surface energy of its two faces, in J/m²", "methods_and_checks": ["Single points, in VASP unless another code is named, on r²SCAN+rVV10 structures that the learned potential PET-MAD searched, at 0 K with static nuclei. One-shot HSE06 is HSE06's energy and levels on r²SCAN+rVV10's orbitals, without self-consistency. r²SCAN+rVV10's bare surface energies, as means over Wulff shapes, against 17 measured on oxides, nearly all by calorimetry on powders: 28% off on average (our mark is 25%), and 7 are too large in size; the changes between them are 79% off (mark 50%), and 37 of 49 go the right way. This missed our marks. The measurements disagree too: monoclinic ZrO2 has 3.45 J/m² by its heat of solution (Radha et al., 2009), and 1.93 by that of adsorbing water (Drazin and Castro, 2015). r²SCAN+rVV10's shifts of the outer atoms, against 18 from diffraction on TiO2, Al2O3, MgO and ZnO: 64% off on average (our mark is 40%), and 12 are too large in size; 16 of 18 have the right sign. This missed our marks. A search with twice the effort, from another seed, found a lower form, by over 0.02 J/m², in 0 of 40 bare films that keep their phase. The largest gain was 0.00 J/m², or 0% of their mean surface energy. The records give the forms so found, but a film with no such start may have missed as much."], "members": [{"member": "2 layers", "note": "A film that we count as having left this phase is 0.41 J/m² lower in r²SCAN+rVV10. Any faces with which it leaves its phase are passed over, so its faces needn't be those that it has at other thicknesses.", "r²SCAN+rVV10": 2.057, "r²SCAN": 1.827, "PBEsol": 1.669, "LDA": 1.884, "one-shot HSE06": 1.678, "HSE06": 1.673}, {"member": "3 layers", "note": "A film that we count as having left this phase is 0.73 J/m² lower in r²SCAN+rVV10. Any faces with which it leaves its phase are passed over, so its faces needn't be those that it has at other thicknesses. Its cut leaves two unlike faces.", "r²SCAN+rVV10": 2.511, "r²SCAN": 2.255, "PBEsol": 2.11, "LDA": 2.364, "one-shot HSE06": 2.113, "HSE06": 2.107}, {"member": "4 layers", "note": "A film that we count as having left this phase is 0.38 J/m² lower in r²SCAN+rVV10. Any faces with which it leaves its phase are passed over, so its faces needn't be those that it has at other thicknesses.", "r²SCAN+rVV10": 2.225, "r²SCAN": 1.979, "PBEsol": 1.823, "LDA": 2.044, "one-shot HSE06": 1.842, "HSE06": 1.836}, {"member": "5 layers", "note": "A film that we count as having left this phase is 0.46 J/m² lower in r²SCAN+rVV10. Any faces with which it leaves its phase are passed over, so its faces needn't be those that it has at other thicknesses. Its cut leaves two unlike faces.", "r²SCAN+rVV10": 2.318, "r²SCAN": 2.061, "PBEsol": 1.925, "LDA": 2.183, "one-shot HSE06": 1.926, "HSE06": 1.92, "PBEsol in Quantum ESPRESSO": 1.927}, {"member": "6 layers", "note": "A film that we count as having left this phase is 0.36 J/m² lower in r²SCAN+rVV10. Any faces with which it leaves its phase are passed over, so its faces needn't be those that it has at other thicknesses.", "r²SCAN+rVV10": 2.234, "r²SCAN": 1.985, "PBEsol": 1.83, "LDA": 2.051, "one-shot HSE06": 1.848, "HSE06": 1.843}, {"member": "7 layers", "note": "Its cut leaves two unlike faces.", "r²SCAN+rVV10": 2.288, "r²SCAN": 2.004, "PBEsol": 1.901, "LDA": 2.19, "one-shot HSE06": 1.854, "HSE06": 1.849}, {"member": "8 layers", "r²SCAN+rVV10": 2.233, "r²SCAN": 1.983, "PBEsol": 1.829, "LDA": 2.052, "one-shot HSE06": 1.846, "HSE06": 1.841}, {"member": "12 layers", "r²SCAN+rVV10": 2.234, "r²SCAN": 1.985, "PBEsol": 1.827, "LDA": 2.044, "one-shot HSE06": 1.846}], "agreement": {"margin": 0.02, "all methods": {"on_each_member's_sign": {"agree": 8, "disagree": 0}, "on_each_pair's_order": {"agree": 17, "disagree": 0, "too_close_to_tell": 11}}, "r²SCAN against r²SCAN+rVV10": {"on_each_member's_sign": {"agree": 8, "disagree": 0}, "on_each_pair's_order": {"agree": 20, "disagree": 0, "too_close_to_tell": 8}, "mean_difference": -0.253, "mean_absolute_difference_as_percent_of_the_mean_size": 11.2, "mean_absolute_difference_in_changes_between_members_as_percent_of_their_mean_size": 11.9}, "PBEsol against r²SCAN+rVV10": {"on_each_member's_sign": {"agree": 8, "disagree": 0}, "on_each_pair's_order": {"agree": 22, "disagree": 0, "too_close_to_tell": 6}, "mean_difference": -0.398, "mean_absolute_difference_as_percent_of_the_mean_size": 17.6, "mean_absolute_difference_in_changes_between_members_as_percent_of_their_mean_size": 6.7}, "LDA against r²SCAN+rVV10": {"on_each_member's_sign": {"agree": 8, "disagree": 0}, "on_each_pair's_order": {"agree": 21, "disagree": 0, "too_close_to_tell": 7}, "mean_difference": -0.161, "mean_absolute_difference_as_percent_of_the_mean_size": 7.1, "mean_absolute_difference_in_changes_between_members_as_percent_of_their_mean_size": 26.1}, "one-shot HSE06 against r²SCAN+rVV10": {"on_each_member's_sign": {"agree": 8, "disagree": 0}, "on_each_pair's_order": {"agree": 18, "disagree": 0, "too_close_to_tell": 10}, "mean_difference": -0.393, "mean_absolute_difference_as_percent_of_the_mean_size": 17.4, "mean_absolute_difference_in_changes_between_members_as_percent_of_their_mean_size": 12.6}, "HSE06 against r²SCAN+rVV10": {"on_each_member's_sign": {"agree": 7, "disagree": 0}, "on_each_pair's_order": {"agree": 15, "disagree": 0, "too_close_to_tell": 6}, "mean_difference": -0.4, "mean_absolute_difference_as_percent_of_the_mean_size": 17.6, "mean_absolute_difference_in_changes_between_members_as_percent_of_their_mean_size": 12.6}}}, {"quantity": "the film's energy over the compound's usual crystal, in meV per cation", "methods_and_checks": ["Single points, in VASP unless another code is named, on r²SCAN+rVV10 structures that the learned potential PET-MAD searched, at 0 K with static nuclei. One-shot HSE06 is HSE06's energy and levels on r²SCAN+rVV10's orbitals, without self-consistency. r²SCAN+rVV10's bare surface energies, as means over Wulff shapes, against 17 measured on oxides, nearly all by calorimetry on powders: 28% off on average (our mark is 25%), and 7 are too large in size; the changes between them are 79% off (mark 50%), and 37 of 49 go the right way. This missed our marks. The measurements disagree too: monoclinic ZrO2 has 3.45 J/m² by its heat of solution (Radha et al., 2009), and 1.93 by that of adsorbing water (Drazin and Castro, 2015). r²SCAN+rVV10's shifts of the outer atoms, against 18 from diffraction on TiO2, Al2O3, MgO and ZnO: 64% off on average (our mark is 40%), and 12 are too large in size; 16 of 18 have the right sign. This missed our marks. A search with twice the effort, from another seed, found a lower form, by over 0.02 J/m², in 0 of 40 bare films that keep their phase. The largest gain was 0.00 J/m², or 0% of their mean surface energy. The records give the forms so found, but a film with no such start may have missed as much."], "members": [{"member": "2 layers", "note": "A film that we count as having left this phase is 0.41 J/m² lower in r²SCAN+rVV10. Any faces with which it leaves its phase are passed over, so its faces needn't be those that it has at other thicknesses.", "r²SCAN+rVV10": 1724.7, "r²SCAN": 1553.1, "PBEsol": 1422.6, "LDA": 1586.5, "one-shot HSE06": 1443.8, "HSE06": 1440.6}, {"member": "3 layers", "note": "A film that we count as having left this phase is 0.73 J/m² lower in r²SCAN+rVV10. Any faces with which it leaves its phase are passed over, so its faces needn't be those that it has at other thicknesses. Its cut leaves two unlike faces.", "r²SCAN+rVV10": 1407.5, "r²SCAN": 1285.3, "PBEsol": 1205.2, "LDA": 1331.5, "one-shot HSE06": 1220.7, "HSE06": 1218.3}, {"member": "4 layers", "note": "A film that we count as having left this phase is 0.38 J/m² lower in r²SCAN+rVV10. Any faces with which it leaves its phase are passed over, so its faces needn't be those that it has at other thicknesses.", "r²SCAN+rVV10": 942.3, "r²SCAN": 859.8, "PBEsol": 795.4, "LDA": 872.9, "one-shot HSE06": 817.0, "HSE06": 815.5}, {"member": "5 layers", "note": "A film that we count as having left this phase is 0.46 J/m² lower in r²SCAN+rVV10. Any faces with which it leaves its phase are passed over, so its faces needn't be those that it has at other thicknesses. Its cut leaves two unlike faces.", "r²SCAN+rVV10": 789.1, "r²SCAN": 723.3, "PBEsol": 678.1, "LDA": 749.7, "one-shot HSE06": 692.4, "HSE06": 691.1}, {"member": "6 layers", "note": "A film that we count as having left this phase is 0.36 J/m² lower in r²SCAN+rVV10. Any faces with which it leaves its phase are passed over, so its faces needn't be those that it has at other thicknesses.", "r²SCAN+rVV10": 638.0, "r²SCAN": 588.6, "PBEsol": 545.7, "LDA": 592.8, "one-shot HSE06": 564.7, "HSE06": 563.9}, {"member": "7 layers", "note": "Its cut leaves two unlike faces.", "r²SCAN+rVV10": 562.8, "r²SCAN": 515.0, "PBEsol": 490.4, "LDA": 544.7, "one-shot HSE06": 493.3, "HSE06": 492.7}, {"member": "8 layers", "r²SCAN+rVV10": 483.7, "r²SCAN": 451.3, "PBEsol": 419.3, "LDA": 451.4, "one-shot HSE06": 436.8, "HSE06": 436.4}, {"member": "12 layers", "r²SCAN+rVV10": 329.7, "r²SCAN": 314.7, "PBEsol": 292.9, "LDA": 308.9, "one-shot HSE06": 309.4}], "agreement": {"margin": 3.0, "all methods": {"on_each_member's_sign": {"agree": 8, "disagree": 0}, "on_each_pair's_order": {"agree": 28, "disagree": 0}}, "r²SCAN against r²SCAN+rVV10": {"on_each_member's_sign": {"agree": 8, "disagree": 0}, "on_each_pair's_order": {"agree": 28, "disagree": 0}, "mean_difference": -73.3, "mean_absolute_difference_as_percent_of_the_mean_size": 8.5, "mean_absolute_difference_in_changes_between_members_as_percent_of_their_mean_size": 10.6}, "PBEsol against r²SCAN+rVV10": {"on_each_member's_sign": {"agree": 8, "disagree": 0}, "on_each_pair's_order": {"agree": 28, "disagree": 0}, "mean_difference": -129.0, "mean_absolute_difference_as_percent_of_the_mean_size": 14.9, "mean_absolute_difference_in_changes_between_members_as_percent_of_their_mean_size": 17.8}, "LDA against r²SCAN+rVV10": {"on_each_member's_sign": {"agree": 8, "disagree": 0}, "on_each_pair's_order": {"agree": 28, "disagree": 0}, "mean_difference": -54.9, "mean_absolute_difference_as_percent_of_the_mean_size": 6.4, "mean_absolute_difference_in_changes_between_members_as_percent_of_their_mean_size": 7.9}, "one-shot HSE06 against r²SCAN+rVV10": {"on_each_member's_sign": {"agree": 8, "disagree": 0}, "on_each_pair's_order": {"agree": 28, "disagree": 0}, "mean_difference": -112.0, "mean_absolute_difference_as_percent_of_the_mean_size": 13.1, "mean_absolute_difference_in_changes_between_members_as_percent_of_their_mean_size": 17.3}, "HSE06 against r²SCAN+rVV10": {"on_each_member's_sign": {"agree": 7, "disagree": 0}, "on_each_pair's_order": {"agree": 21, "disagree": 0}, "mean_difference": -127.0, "mean_absolute_difference_as_percent_of_the_mean_size": 13.6, "mean_absolute_difference_in_changes_between_members_as_percent_of_their_mean_size": 17.5}}}, {"quantity": "the film's gap, in eV", "methods_and_checks": ["Single points, in VASP unless another code is named, on r²SCAN+rVV10 structures that the learned potential PET-MAD searched, at 0 K with static nuclei. One-shot HSE06 is HSE06's energy and levels on r²SCAN+rVV10's orbitals, without self-consistency. The crystals' ionisation energies in HSE06, one-shot or self-consistent, against 9 from photoemission on oxides and GaN: 7% off on average (our mark is 10%), and 3 are too large in size; the changes between them are 71% off (mark 50%), and 24 of 27 go the right way. This missed our marks. A search with twice the effort, from another seed, found a lower form, by over 0.02 J/m², in 0 of 40 bare films that keep their phase. The largest gain was 0.00 J/m², or 0% of their mean surface energy. The records give the forms so found, but a film with no such start may have missed as much. One-shot gaps are wider than self-consistent ones by 10% in TiO2, 32% in CeO2, and within 5% of them in our other compounds that had both."], "members": [{"member": "2 layers", "note": "A film that we count as having left this phase is 0.41 J/m² lower in r²SCAN+rVV10. Any faces with which it leaves its phase are passed over, so its faces needn't be those that it has at other thicknesses.", "r²SCAN+rVV10": 4.27, "one-shot HSE06": 5.41, "HSE06": 5.32}, {"member": "3 layers", "note": "A film that we count as having left this phase is 0.73 J/m² lower in r²SCAN+rVV10. Any faces with which it leaves its phase are passed over, so its faces needn't be those that it has at other thicknesses. Its cut leaves two unlike faces.", "r²SCAN+rVV10": 3.9, "one-shot HSE06": 5.08, "HSE06": 4.96}, {"member": "4 layers", "note": "A film that we count as having left this phase is 0.38 J/m² lower in r²SCAN+rVV10. Any faces with which it leaves its phase are passed over, so its faces needn't be those that it has at other thicknesses.", "r²SCAN+rVV10": 4.18, "one-shot HSE06": 5.35, "HSE06": 5.25}, {"member": "5 layers", "note": "A film that we count as having left this phase is 0.46 J/m² lower in r²SCAN+rVV10. Any faces with which it leaves its phase are passed over, so its faces needn't be those that it has at other thicknesses. Its cut leaves two unlike faces.", "r²SCAN+rVV10": 3.96, "one-shot HSE06": 5.13, "HSE06": 5.03}, {"member": "6 layers", "note": "A film that we count as having left this phase is 0.36 J/m² lower in r²SCAN+rVV10. Any faces with which it leaves its phase are passed over, so its faces needn't be those that it has at other thicknesses.", "r²SCAN+rVV10": 4.14, "one-shot HSE06": 5.35, "HSE06": 5.24}, {"member": "7 layers", "note": "Its cut leaves two unlike faces.", "r²SCAN+rVV10": 3.93, "one-shot HSE06": 5.16, "HSE06": 5.04}, {"member": "8 layers", "r²SCAN+rVV10": 4.12, "one-shot HSE06": 5.33, "HSE06": 5.22}, {"member": "12 layers", "r²SCAN+rVV10": 4.11, "one-shot HSE06": 5.32}], "agreement": {"margin": 0.05, "all methods": {"on_each_member's_sign": {"agree": 8, "disagree": 0}, "on_each_pair's_order": {"agree": 19, "disagree": 0, "too_close_to_tell": 9}}, "one-shot HSE06 against r²SCAN+rVV10": {"on_each_member's_sign": {"agree": 8, "disagree": 0}, "on_each_pair's_order": {"agree": 19, "disagree": 0, "too_close_to_tell": 9}, "mean_difference": 1.19, "mean_absolute_difference_as_percent_of_the_mean_size": 29.2, "mean_absolute_difference_in_changes_between_members_as_percent_of_their_mean_size": 22.3}, "HSE06 against r²SCAN+rVV10": {"on_each_member's_sign": {"agree": 7, "disagree": 0}, "on_each_pair's_order": {"agree": 16, "disagree": 0, "too_close_to_tell": 5}, "mean_difference": 1.08, "mean_absolute_difference_as_percent_of_the_mean_size": 26.5, "mean_absolute_difference_in_changes_between_members_as_percent_of_their_mean_size": 16.2}}}, {"quantity": "the crystal's ionisation energy through the film's faces, as their mean, in eV", "methods_and_checks": ["Single points, in VASP unless another code is named, on r²SCAN+rVV10 structures that the learned potential PET-MAD searched, at 0 K with static nuclei. One-shot HSE06 is HSE06's energy and levels on r²SCAN+rVV10's orbitals, without self-consistency. The crystals' ionisation energies in HSE06, one-shot or self-consistent, against 9 from photoemission on oxides and GaN: 7% off on average (our mark is 10%), and 3 are too large in size; the changes between them are 71% off (mark 50%), and 24 of 27 go the right way. This missed our marks. A search with twice the effort, from another seed, found a lower form, by over 0.02 J/m², in 0 of 40 bare films that keep their phase. The largest gain was 0.00 J/m², or 0% of their mean surface energy. The records give the forms so found, but a film with no such start may have missed as much. One-shot gaps are wider than self-consistent ones by 10% in TiO2, 32% in CeO2, and within 5% of them in our other compounds that had both."], "members": [{"member": "2 layers", "note": "A film that we count as having left this phase is 0.41 J/m² lower in r²SCAN+rVV10. Any faces with which it leaves its phase are passed over, so its faces needn't be those that it has at other thicknesses.", "r²SCAN+rVV10": 7.38, "one-shot HSE06": 8.15, "HSE06": 8.15}, {"member": "3 layers", "note": "A film that we count as having left this phase is 0.73 J/m² lower in r²SCAN+rVV10. Any faces with which it leaves its phase are passed over, so its faces needn't be those that it has at other thicknesses. Its cut leaves two unlike faces.", "r²SCAN+rVV10": 7.83, "one-shot HSE06": 8.59, "HSE06": 8.6}, {"member": "4 layers", "note": "A film that we count as having left this phase is 0.38 J/m² lower in r²SCAN+rVV10. Any faces with which it leaves its phase are passed over, so its faces needn't be those that it has at other thicknesses.", "r²SCAN+rVV10": 7.83, "one-shot HSE06": 8.59, "HSE06": 8.59}, {"member": "5 layers", "note": "A film that we count as having left this phase is 0.46 J/m² lower in r²SCAN+rVV10. Any faces with which it leaves its phase are passed over, so its faces needn't be those that it has at other thicknesses. Its cut leaves two unlike faces.", "r²SCAN+rVV10": 7.96, "one-shot HSE06": 8.72, "HSE06": 8.72}, {"member": "6 layers", "note": "A film that we count as having left this phase is 0.36 J/m² lower in r²SCAN+rVV10. Any faces with which it leaves its phase are passed over, so its faces needn't be those that it has at other thicknesses.", "r²SCAN+rVV10": 7.84, "one-shot HSE06": 8.6, "HSE06": 8.59}, {"member": "7 layers", "note": "Its cut leaves two unlike faces.", "r²SCAN+rVV10": 7.83, "one-shot HSE06": 8.58, "HSE06": 8.58}, {"member": "8 layers", "r²SCAN+rVV10": 7.82, "one-shot HSE06": 8.58, "HSE06": 8.58}, {"member": "12 layers", "r²SCAN+rVV10": 7.79, "one-shot HSE06": 8.55}], "agreement": {"margin": 0.05, "all methods": {"on_each_member's_sign": {"agree": 8, "disagree": 0}, "on_each_pair's_order": {"agree": 13, "disagree": 0, "too_close_to_tell": 15}}, "one-shot HSE06 against r²SCAN+rVV10": {"on_each_member's_sign": {"agree": 8, "disagree": 0}, "on_each_pair's_order": {"agree": 13, "disagree": 0, "too_close_to_tell": 15}, "mean_difference": 0.76, "mean_absolute_difference_as_percent_of_the_mean_size": 9.8, "mean_absolute_difference_in_changes_between_members_as_percent_of_their_mean_size": 3.2}, "HSE06 against r²SCAN+rVV10": {"on_each_member's_sign": {"agree": 7, "disagree": 0}, "on_each_pair's_order": {"agree": 11, "disagree": 0, "too_close_to_tell": 10}, "mean_difference": 0.76, "mean_absolute_difference_as_percent_of_the_mean_size": 9.8, "mean_absolute_difference_in_changes_between_members_as_percent_of_their_mean_size": 5.6}}}, {"quantity": "the mean surface stress, in N/m", "methods_and_checks": ["Single points, in VASP unless another code is named, on r²SCAN+rVV10 structures that the learned potential PET-MAD searched, at 0 K with static nuclei. One-shot HSE06 is HSE06's energy and levels on r²SCAN+rVV10's orbitals, without self-consistency. It hasn't been checked against measurements. A search with twice the effort, from another seed, found a lower form, by over 0.02 J/m², in 0 of 40 bare films that keep their phase. The largest gain was 0.00 J/m², or 0% of their mean surface energy. The records give the forms so found, but a film with no such start may have missed as much."], "members": [{"member": "2 layers", "note": "A film that we count as having left this phase is 0.41 J/m² lower in r²SCAN+rVV10. Any faces with which it leaves its phase are passed over, so its faces needn't be those that it has at other thicknesses.", "r²SCAN+rVV10": -1.98}, {"member": "3 layers", "note": "A film that we count as having left this phase is 0.73 J/m² lower in r²SCAN+rVV10. Any faces with which it leaves its phase are passed over, so its faces needn't be those that it has at other thicknesses. Its cut leaves two unlike faces.", "r²SCAN+rVV10": -0.85}, {"member": "4 layers", "note": "A film that we count as having left this phase is 0.38 J/m² lower in r²SCAN+rVV10. Any faces with which it leaves its phase are passed over, so its faces needn't be those that it has at other thicknesses.", "r²SCAN+rVV10": -0.89}, {"member": "5 layers", "note": "A film that we count as having left this phase is 0.46 J/m² lower in r²SCAN+rVV10. Any faces with which it leaves its phase are passed over, so its faces needn't be those that it has at other thicknesses. Its cut leaves two unlike faces.", "r²SCAN+rVV10": 1.09}, {"member": "6 layers", "note": "A film that we count as having left this phase is 0.36 J/m² lower in r²SCAN+rVV10. Any faces with which it leaves its phase are passed over, so its faces needn't be those that it has at other thicknesses.", "r²SCAN+rVV10": -0.83}, {"member": "7 layers", "note": "Its cut leaves two unlike faces.", "r²SCAN+rVV10": 1.58}, {"member": "8 layers", "r²SCAN+rVV10": -0.79}, {"member": "12 layers", "r²SCAN+rVV10": -0.95}]}]}